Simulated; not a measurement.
{"formula": "MnAu4In", "space_group": "P4/mmm", "property": "magnetic moments under pressure", "method": {"name": "r²SCAN, from cells of slightly less and more volume with the shape and atoms relaxed, at 0 K", "program": "dft", "known_error": "In our tests of r²SCAN on three strongly magnetic metals, the net moment's fall with pressure was within 12% of the measured one in two of them, but three times too small in YFe₂, and in 29 crystals whose d ln m/d ln V was 1 or more, another meta-GGA found no magnetic order in half, and typically differed by a factor of two in the rest."}, "notes": ["The values leave out spin–orbit coupling.", "The remaining notes are on the crystal's structure and ground state.", "r²SCAN can give a metal moments that are too large, or that the real one lacks, and can choose the wrong order."], "caution": "The crystal's structure or ground state is in some doubt; see the notes after the results.", "structure": {"cell": {"a": 3.541, "c": 8.624}, "sites": [["Mn", "1a", 0, 0, 0], ["Au", "2g", 0, 0, 0.3276], ["Au", "2h", 0.5, 0.5, 0.1584], ["In", "1d", 0.5, 0.5, 0.5]], "relaxed_in": "r²SCAN", "starting_structure": "a calculated one from the Alexandria database"}, "values": {"log_moment_slope_with_log_volume": 0.25, "hydrostatic_bulk_modulus_GPa": 111}, "ground_state": {"method": "r²SCAN", "program": "dft", "energy_above_hull_meV_per_atom": 38, "magnetic_order": "antiferromagnetic"}, "notes_on_the_results": {"notes": ["With 2% less and more volume (steps of 0.02 in ln V), and the shape and atoms relaxed, in the same magnetic order, the pressure changes by +2.37 and −2.09 GPa, which is a bulk modulus of 111 GPa. Each 1% of volume changes a by 0.45% and c by 0.11%.", "The integral of the spin density's size, which is 0.81 μB per atom, changes by −0.53% when squeezed and by +0.48% when stretched, so d ln m/d ln V is 0.25.", "The remaining notes are on the crystal's structure and ground state.", "Against the structure on which the magnetic orders were first compared, the lowest one's relaxation strains the crystal by up to 2.4%."]}, "run_times": {"this_property": ["r²SCAN relaxation in a fixed cell, 7 runs (12 atoms, 392 k-points, spin-polarised): from 10 s (1 step) to 17 s (3 steps) on 16 vCPUs (AMD EPYC), summing to 92 s."]}}